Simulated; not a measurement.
{"formula": "MgWO4", "space_group": "P2/c", "property": "point defect", "of": {"defect": "C on O's site", "site": ["O", "4g", 0.284, 0.3926, 0.0633]}, "method": {"name": "HSE06 supercell at one k-point, with the atoms held where r²SCAN left them after a search in PBEsol, and corrected for its size", "program": "VASP 6.6.1, with our DFT code for the band gap and the permittivities, and pydefect 0.10.1 for the correction", "known_error": "Only two deep acceptors' levels were checked, which were 0.06 and 0.13 eV deeper than measured."}, "notes": ["The remaining notes are on the crystal's structure and ground state.", "In a wide-gap oxide of Ti, V, Nb, Ta, Mo or W, the gap in r²SCAN is typically 0 to 15% below the measured edge of absorption, by our tests."], "caution": "Some of these results are doubtful; see the notes after them.", "values": {"host_band_gap_eV": 4.85, "stable_charges": [4, 2, 0, -1, -2], "further_charges_may_be_stable": true, "transition_levels": [{"charges": "+4/+2", "above_valence_band_eV": 2.27, "below_conduction_band_eV": 2.57}, {"charges": "+2/0", "above_valence_band_eV": 3.14, "below_conduction_band_eV": 1.71}, {"charges": "0/-1", "above_valence_band_eV": 3.3, "below_conduction_band_eV": 1.55}, {"charges": "-1/-2", "above_valence_band_eV": 3.31, "below_conduction_band_eV": 1.54}]}, "structure": {"cell": {"a": 4.685, "b": 5.687, "c": 4.923, "beta": 90.5}, "sites": [["Mg", "2e", 0, 0.1713, 0.25], ["W", "2f", 0.5, 0.6827, 0.25], ["O", "4g", 0.243, 0.1229, 0.5995], ["O", "4g", 0.284, 0.3926, 0.0633]], "relaxed_in": "r²SCAN", "starting_structure": "a measured one from the Crystallography Open Database"}, "ground_state": {"method": "r²SCAN", "program": "our DFT code", "energy_above_hull_meV_per_atom": 0, "magnetic_order": "none"}, "notes_on_the_results": {"notes": ["Charges from +4 to −2 were calculated, in a supercell of 96 atoms whose images lie 11.0 Å apart. There, at one mean-value k-point, away from Γ, VASP relaxed 21 defect structures with PBEsol, and then, with r²SCAN, the best at each charge that the defect held. A relaxation stops, often at its first step in the second functional, once it is predicted to gain under 4 meV more in the first or 8 meV in the second, and that gain is counted. One that runs out of steps may have up to 50 meV left. The size correction (after Kumagai and Oba) uses a static permittivity of 10.9 to 18.2 by axis. Of two sites it is on the one that is lowest at a charge of −2, by 0.72 eV in PBEsol. Its other charges were started only there, and on another site its levels may differ.", "VASP then ran HSE06 on seven of the defect's structures and on the perfect cell, with the atoms held. Those are the states that were stable in r²SCAN or might become so, and the hybrid hasn't tested any other charge. The valence-band top is the perfect cell's highest level, moved by r²SCAN's step from its k-point to the true top, and the gap of 4.8 eV is HSE06's by our DFT code. These values leave out spin–orbit coupling, which narrows the ground state's gap by 0.02 eV.", "As the Fermi level rises through the gap, the defect's charge goes from +4 to +2, then 0, then −1, then −2. (+4/+2) lies 2.27 eV above the valence-band top and 2.57 eV below the conduction-band bottom. It takes more than one electron at once (negative U), and there the charge +3 lies 0.24 eV higher. (+2/0) lies 3.14 eV above the valence-band top and 1.71 eV below the conduction-band bottom. It takes more than one electron at once (negative U), and there the charge +1 lies 0.11 eV higher. (0/−1) lies 3.30 eV above the valence-band top and 1.55 eV below the conduction-band bottom. (−1/−2) lies 3.31 eV above the valence-band top and 1.54 eV below the conduction-band bottom.", "Counting from the valence-band top, the study from r²SCAN's energies, in the same gap, has (+4/+2) at 2.26 eV; (+2/0) at 3.08 eV; (0/−1) at 3.11 eV; (−1/−2) at 3.42 eV.", "At a charge of −2, it has 2 W at 1.85 to 1.97 Å and 1 Mg at 2.13 Å, where O had 2 W at 1.90 to 2.14 Å and 1 Mg at 2.05 Å. At a charge of −1, with one unpaired electron and 45% of the atoms' spin on one C, it has 2 W at 1.94 to 2.09 Å and 1 Mg at 2.14 Å, where O had 2 W at 1.90 to 2.14 Å and 1 Mg at 2.05 Å. At a charge of 0, it has 1 O at 1.47 Å and 2 W at 1.99 to 2.08 Å, where O had 2 W at 1.90 to 2.14 Å and 1 Mg at 2.05 Å (of which 1 Mg is now 2.28 Å away), and lies 0.8 Å off the site. At a charge of +2, it has 1 O at 1.27 Å and 2 W at 2.05 Å, where O had 2 W at 1.90 to 2.14 Å and 1 Mg at 2.05 Å (of which 1 Mg is now 3.75 Å away), and lies 1.5 Å off the site. At a charge of +4, it has 2 O at 1.32 Å, where O had 2 W at 1.90 to 2.14 Å and 1 Mg at 2.05 Å (of which 1 Mg is now 2.54 Å away and 2 W are now 2.71 to 2.96 Å away), and lies 1.4 Å off the site, and one O atom has moved 0.8 Å towards the defect's site.", "At a charge of +2, HSE06 leaves a force of 0.9 eV/Å, net of any in the perfect cell, on an atom, so that state might gain up to some tenths of an eV by relaxing.", "No charge more positive than +4 was calculated, though it may reach one, so a level may be missing. Only the nearest neighbours are listed, so longer bonds may be left out.", "The charge −1 is stable by only 0.01 eV, which is within this method's error, so it may not be stable at all. In such a compound of W, HSE06's gap may be too wide as well as too narrow, and the levels' depths err with it.", "The remaining notes are on the crystal's structure and ground state.", "Only estimates put some other structures of this formula higher, so one may still be lower. They rest partly on a stored DFT result in our DFT code's r²SCAN, and partly on a structure that a learned potential relaxed, and DFT didn't."]}, "run_times": {"this_property": ["Our DFT code, r²SCAN single point (12 atoms, 72 k-points): 5 s on 4 vCPUs (AMD EPYC).", "Our DFT code, HSE06 single point with band energies (12 atoms, 48 k-points, bands at 4 k-points): 36 s on 16 vCPUs (AMD EPYC).", "Our DFT code, r²SCAN single point with band energies (12 atoms, 160 k-points, bands at 4 k-points): 8 s on 4 vCPUs (AMD EPYC).", "Our DFT code, r²SCAN DFPT Γ-point phonons, permittivity and Born charges with their ground state (12 atoms, 72 k-points, further k-points of its own for the field's response): 18 s on 16 vCPUs (AMD EPYC).", "pydefect, finite-size charge corrections, 29 runs: 2 to 3 s each on 4 vCPUs (AMD EPYC), summing to 72 s.", "Its runs, timed or not, include those on the perfect crystal, and the semilocal search for the defect's structures."]}}